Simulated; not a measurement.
{"formula": "ScTaNi4Al2", "space_group": "P4/mmm", "property": "relaxed structure and formation energy", "method": {"name": "r²SCAN", "program": "dft", "known_error": "On alloys and other crystals with few anions or none in our tests, it missed measured formation enthalpies by 0.05 eV per atom and volumes by 1.5% on average. Its competing phases and elements may have used one too. Put on one zero, their energies agreed within 0.13 meV per atom in nine of ten, but about one magnetic run in fifty ended in another state."}, "notes": ["A learned potential took the relaxation's first steps, and DFT finished it. No distortion of lower symmetry was looked for, except any that an order of spins or orbitals brings, so the crystal may be unstable against one.", "The values with spin–orbit coupling rest on a further run, with no atom moved. All the others leave it out.", "The hull is built from a list of measured and predicted phases of these elements, in the same method. Most of those were relaxed by a learned potential and then loosely by DFT, which in a few left the potential's cell as it was.", "In our tests the cohesive energies of 22 transition metals missed by 0.4 eV per atom on average, and a compound carries its elements' errors in proportion.", "The states at the Fermi level are averaged over about 0.1 eV.", "A label such as Al1 counts that element's sites, in the structure's order.", "Our list of phases has no other structure of this formula, so none was compared."], "structure": {"cell": {"a": 4.24, "c": 5.954}, "sites": [["Sc", "1a", 0, 0, 0], ["Ta", "1d", 0.5, 0.5, 0.5], ["Ni", "4i", 0, 0.5, 0.2671], ["Al", "1b", 0, 0, 0.5], ["Al", "1c", 0.5, 0.5, 0]], "relaxed_in": "r²SCAN", "before_relaxation": {"source": "a guess, made by putting other elements into another crystal's structure, and relaxing or resizing it with learned potentials", "space_group": "P4/mmm", "cell": {"a": 4.232, "c": 5.991}, "sites": [["Sc", "1a", 0, 0, 0], ["Ta", "1d", 0.5, 0.5, 0.5], ["Ni", "4i", 0, 0.5, 0.2678], ["Al", "1b", 0, 0, 0.5], ["Al", "1c", 0.5, 0.5, 0]]}}, "values": {"formation_energy_eV_per_atom": -0.573, "energy_above_hull_meV_per_atom": 0, "cohesive_energy_eV_per_atom": 5.3, "band_gap_eV": 0.0, "states_at_fermi_level_per_eV_per_atom": 0.63, "unenhanced_sommerfeld_coefficient_mJ_per_K2_per_mol_of_atoms": 1.48, "density_g_per_cm3": 7.98, "volume_Å3_per_atom": 13.38, "magnetic_order": "none", "formation_energy_with_spin_orbit_eV_per_atom": -0.574, "band_gap_with_spin_orbit_eV": 0.0, "states_at_fermi_level_with_spin_orbit_per_eV_per_atom": 0.63, "dimensions_of_bonding": 3, "is_polar": false, "nearest_neighbours_Å": {"Ni–Al": 2.53, "Ta–Ni": 2.53, "Sc–Ni": 2.65}, "neighbours": {"Sc": "8 Ni at 2.65 Å and 6 Al (2 at 2.98 and 4 at 3.00 Å)", "Ta": "8 Ni at 2.53 Å and 6 Al (2 at 2.98 and 4 at 3.00 Å)", "Ni": "2 Ta at 2.53 Å, 4 Al (2 at 2.53 and 2 at 2.65 Å), 2 Sc at 2.65 Å and 5 Ni (1 at 2.77 and 4 at 3.00 Å)", "Al1": "8 Ni at 2.53 Å, 2 Sc at 2.98 Å and 4 Ta at 3.00 Å", "Al2": "8 Ni at 2.65 Å, 2 Ta at 2.98 Å and 4 Sc at 3.00 Å"}, "lowest_mixture_of_other_formulas": [{"formula": "ScNi2Al", "space_group": "Fm-3m", "share_of_atoms": 0.5, "formation_energy_eV_per_atom": -0.622, "structure_is_from": "the Materials Project"}, {"formula": "Ni2TaAl", "space_group": "P6_3/mmc", "share_of_atoms": 0.5, "formation_energy_eV_per_atom": -0.488, "structure_is_from": "Alexandria"}], "energy_above_that_mixture_meV_per_atom": -18}, "notes_on_the_results": {"notes": ["The formation energy is relative to hcp Sc (ferromagnetic in r²SCAN, unlike the real metal; the moments lower that metal by about 40 meV per Sc atom), bcc Ta, ferromagnetic fcc Ni and fcc Al.", "The relaxed crystal is itself among the listed phases, one built by analogy with a form of ScTiNi₄Al₂.", "No lower state came from starting with parallel or opposed spins."]}, "run_times": {"relaxation_and_ground_state": ["The learned potential PET-OMat, first guess at the structure, which DFT may not use (8 atoms): 10 s on 4 vCPUs (Intel Xeon).", "r²SCAN single point, 12 runs: from 8 s (8 atoms, 294 k-points, light settings) to 19 s (16 atoms, 144 k-points, spin-polarised, light settings) on 4 vCPUs (AMD EPYC), summing to 2.7 min.", "r²SCAN relaxation (8 atoms, 392 k-points, 6 steps): 18 s on 4 vCPUs (AMD EPYC).", "r²SCAN relaxation (8 atoms, 768 k-points, 4 steps): 9 s on 16 vCPUs (AMD EPYC).", "r²SCAN single point with band energies (8 atoms, 392 k-points, bands at 207 k-points): 12 s on 4 vCPUs (AMD EPYC).", "r²SCAN single point with density of states (8 atoms, 245 k-points, 1,960-point k-mesh for the density of states): 10 s on 4 vCPUs (AMD EPYC).", "r²SCAN+SOC single point with density of states (8 atoms, 245 k-points, 1,960-point k-mesh for the density of states): 12 s on 16 vCPUs (AMD EPYC).", "Together these used 20 vCPU-minutes."]}}